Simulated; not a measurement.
{"formula": "SrLa3Cr4O12", "space_group": "Cm", "property": "surface energy and work function", "of": {"face": "(1 1 0)", "terminations": ["2 O, with O at 1.02 Å, SrLaCr2 at 1.22 Å, O at 1.40 Å, 2 O at 2.45 Å, 2 O at 2.76 Å and O at 3.76 Å beneath it as cut", "2 O, with O at 1.05 Å and La2Cr2 at 1.20 Å beneath it as cut"]}, "method": {"name": "r²SCAN on a slab", "program": "dft", "known_error": "In our r²SCAN tests on four faces of Fe and Ni, work functions were 0.25 to 1.0 eV too low, and Fe's mean surface energy matched measurement; other magnets' are untested."}, "notes": ["The slab was started in the crystal's magnetic order, and no other was tried at the face.", "The surface stress is rough: in our test on one face of a metal, it went from 0.8 to 1.9 N/m with the mesh and the thickness.", "The moments are sizes, for each element's outermost atoms, however deep those lie. Each is within a sphere whose radius is about 0.4 of its atom's shortest bond, so a change in that bond at the face changes the value by that alone.", "The slab's two sides differ, so its energy and stress are their means, and any pair of numbers is in the order of the terminations.", "The slab's atoms weren't shaken in DFT, so any distortion that orders the orbitals at the face may have been missed. In our tests with a U on six faces whose ions have a choice of orbitals, shaking lowered two surface energies, by 12 and 23%.", "The slab is bare and stoichiometric. A learned potential (PET-OMat) chose its cut and starting positions, from which r²SCAN relaxed it, with its middle held. A reconstruction may have been missed, and no other thickness was tried.", "The remaining notes are on the crystal's structure and ground state.", "Without a U, r²SCAN can turn an insulating oxide or halide with moments into a metal.", "r²SCAN can give a metal moments that are too large, or that the real one lacks, and can choose the wrong order."], "caution": "Some of these results are doubtful; see the notes after them.", "values": {"mean_surface_energy_J_per_m2": 1.45, "work_function_eV": [4.77, 4.92], "mean_tensile_surface_stress_averaged_over_directions_N_per_m": 0.9, "outer_atoms_move_out_from_slab_middle_A": [{"O": -0.21}, {"O": -0.22}], "moment_within_spheres_of_topmost_atoms_μB": [{"Cr": {"least": 1.47, "greatest": 2.11}}, {"Cr": 2.06}], "their_moment_within_spheres_in_the_crystal_μB": [{"Cr": 2.15}, {"Cr": 2.15}]}, "structure": {"cell": {"a": 7.776, "b": 7.648, "c": 7.764, "beta": 90.49}, "sites": [["Sr", "2a", 0, 0, 0], ["La", "2a", 0.0001, 0, 0.5049], ["La", "2a", 0.4977, 0, 0.0048], ["La", "2a", 0.5055, 0, 0.5015], ["Cr", "4b", 0.2515, 0.2501, 0.2507], ["Cr", "4b", 0.2513, 0.2501, 0.7534], ["O", "2a", 0.2282, 0, 0.2901], ["O", "2a", 0.2831, 0, 0.7193], ["O", "2a", 0.7152, 0, 0.7805], ["O", "2a", 0.7717, 0, 0.2244], ["O", "4b", 0.0011, 0.279, 0.2551], ["O", "4b", 0.0015, 0.2208, 0.7446], ["O", "4b", 0.2516, 0.2841, 0.5022], ["O", "4b", 0.2556, 0.2178, 0.0017]], "relaxed_in": "r²SCAN", "starting_structure": "a calculated one from the Materials Project", "slab": {"atoms": 80, "thickness_A": 10.9, "surface_cell": {"a": 7.76, "b": 10.91, "gamma": 89.7}}}, "ground_state": {"method": "r²SCAN", "program": "dft", "energy_above_hull_meV_per_atom": 0, "magnetic_order": "antiferromagnetic"}, "notes_on_the_results": {"notes": ["The cut breaks 18.9 La–O (2.51 to 2.94 Å), 9.4 Cr–O (1.95 to 1.96 Å) and 4.7 Sr–O (2.59 to 2.91 Å) bonds per nm², for the two new faces together.", "In r²SCAN+U (U = 1 eV on Cr) the crystal is a metal. Here it's relaxed and cut without the U, which our slabs keep only for closed shells, or for magnets with a clear gap. The slab's d or f electrons may still have settled in other orbitals than the crystal's, which isn't checked directly.", "Another cut of this face gives 1.46 J/m², as the mean of its two sides.", "The remaining notes are on the crystal's structure and ground state.", "The crystal's relaxation began in space group P1 with 20 atoms in the primitive cell, and ended within 0.03 Å of the higher symmetry of space group Cm.", "The ground state's Fermi level lies about 0.3 eV below a gap of about 1.7 eV, with 2 holes between them for every 40 atoms. A functional without exact exchange, or a high symmetry, can spread out a carrier that the real crystal traps."]}, "run_times": {"this_property": ["The learned potential PET-OMat, first guess at the structure, which DFT may not use (40 atoms): 17 s on 4 vCPUs (Intel Xeon).", "The learned potential PET-OMat, screening and relaxations of candidate slabs, 6 runs: from 11 s (at most 96 atoms) to 8.3 min (at most 163 atoms, 7 faces) on 16 vCPUs, summing to 23 min.", "r²SCAN relaxation in a fixed cell, 4 runs (80 atoms, spin-polarised, cell with vacuum): from 7.7 min (25 k-points, 8 steps) to 26 min (20 k-points, 9 steps) on 16 vCPUs, summing to 57 min.", "r²SCAN relaxation in a fixed cell, 2 runs (120 atoms, 16 k-points, spin-polarised, cell with vacuum): 25 min (12 steps) and 35 min (23 steps) on 32 vCPUs (Intel Xeon).", "r²SCAN single point, 9 runs (spin-polarised): from 2.3 min (40 atoms, 375 k-points) to 25 min (120 atoms, 25 k-points, cell with vacuum) on 16 vCPUs, summing to 75 min.", "r²SCAN single point with band energies (120 atoms, 25 k-points, bands at 14 k-points, spin-polarised, cell with vacuum): 15 min on 16 vCPUs (AMD EPYC).", "Together these used 77 vCPU-hours.", "These runs were for 6 cuts of its faces together."]}}